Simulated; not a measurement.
{"formula": "Ba2Au3Al4Ge", "space_group": "P-4m2", "property": "plasma frequency and Fermi velocity", "method": {"name": "r²SCAN", "program": "The DFT code and BoltzTraP2 26.3.1", "known_error": "In our tests on 28 metals, its plasma frequencies missed the measured ones by 13% in the median and were mostly too high, most of all in the magnets Fe and FeSn, at 1.7 and 2.6 times the measured."}, "notes": ["BoltzTraP2 interpolated the bands from 1470 irreducible k-points. The sums over the Fermi surface are at 300 K, without spin–orbit coupling. The plasma frequency is Drude's, unscreened. All electrons are taken to have one mean free path λ, which isn't calculated. Correlations that make electrons heavier are left out."], "structure": {"cell": {"a": 4.606, "c": 10.66}, "sites": [["Ba", "2g", 0, 0.5, 0.2469], ["Au", "1a", 0, 0, 0], ["Au", "2g", 0, 0.5, 0.6233], ["Al", "1c", 0.5, 0.5, 0.5], ["Al", "1d", 0, 0, 0.5], ["Al", "2g", 0, 0.5, 0.8717], ["Ge", "1b", 0.5, 0.5, 0]], "relaxed_in": "r²SCAN", "starting_structure": "a calculated one from the Alexandria database"}, "values": {"plasma_frequency_eV": 4.0, "rms_fermi_velocity_1e5_m_per_s": 5.17, "resistivity_times_mean_free_path_1e-16_ohm_m2": 17.1, "lowest_plasma_frequency_eV": 2.15, "highest_plasma_frequency_eV": 4.65, "resistivity_times_mean_free_path_along_best_axis_1e-16_ohm_m2": 12.8, "resistivity_times_mean_free_path_along_worst_axis_1e-16_ohm_m2": 51.8}, "ground_state": {"method": "r²SCAN", "program": "dft", "energy_above_hull_meV_per_atom": 54, "magnetic_order": "none"}, "notes_on_the_results": {"notes": ["The plasma frequency is 4.65 eV in the ab plane and 2.15 along c, with a root mean square of 4.00. On their own k-mesh, these sums have 0.52 states per eV and atom at the Fermi level.", "The resistivity times λ is 12.8 × 10⁻¹⁶ Ω m² in the ab plane and 51.8 along c, with a harmonic mean of 17.1."]}, "run_times": {"this_property": ["r²SCAN single point with band energies (10 atoms, 196 k-points, bands at 40 k-points): 21 s on 4 vCPUs (AMD EPYC).", "r²SCAN single point with band energies, 8 runs (10 atoms, 196 k-points): from 13 s (bands at 228 k-points) to 50 s (bands at 1,470 k-points) on 16 vCPUs (AMD EPYC), summing to 3.1 min.", "BoltzTraP2, band interpolation and Boltzmann transport, 5 runs (10 atoms, 5 bands): from 3 s (40 irreducible k-points) to 14 s (1,470 irreducible k-points) on 4 vCPUs (Intel Xeon), summing to 29 s.", "Together these used 53 vCPU-minutes."]}}